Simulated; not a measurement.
{"formula": "Sb2Te3", "space_group": "R-3m", "property": "relaxed structure and ground state", "method": {"name": "revPBE+D3", "program": "dft", "in_general": "The crystal is relaxed with density functional theory in a plane-wave PAW code, using revPBE+D3, with spin. That is revPBE, a GGA functional, with the D3(BJ) correction for dispersion forces. DFT starts from a learned potential's guess (PET-MAD or PET-OMat) where that lies near the starting structure, and from the starting structure too where the guess goes far. A few collinear magnetic orders are tried wherever a moment survives, and the relaxation keeps the starting symmetry unless such an order lowers it. All this is at 0 K, for perfectly ordered crystals, without zero-point energy, spin–orbit coupling or a Hubbard U."}, "structure": {"cell": {"a": 4.236, "c": 29.57}, "sites": [["Sb", "6c", 0, 0, 0.3992], ["Te", "3a", 0, 0, 0], ["Te", "6c", 0, 0, 0.2092]], "relaxed_in": "revPBE+D3", "starting_structure": "a measured one from the Crystallography Open Database", "before_relaxation": {"space_group": "R-3m", "cell": {"a": 4.264, "c": 30.458}, "sites": [["Sb", "6c", 0, 0, 0.3988], ["Te", "3a", 0, 0, 0], ["Te", "6c", 0, 0, 0.2128]]}}, "values": {"volume_Å3_per_atom": 30.64, "density_g_per_cm3": 6.79, "formation_energy_eV_per_atom": -0.122, "band_gap_eV": 0.0, "magnetic_order": "none"}, "measured": ["Measured at 302 K: a = 4.264 Å and c = 30.458 Å (Anderson and Krause, Acta Crystallographica B, 1974; COD 9007590). The relaxed volume is 4.2% smaller. In the measured cell, the relaxed fractional coordinates put every atom within 0.11 Å of its measured place."], "notes_on_the_results": {"notes": ["Relaxed Sb₂Te₃: space group R-3m, 5 atoms in the primitive cell, 30.64 Å³ per atom, 6.79 g/cm³", "Neighbours: Sb has 6 Te (3 at 2.99 and 3 at 3.13 Å) [SbTe₆ octahedron, angles 85 to 92°]. Te1 has 6 Sb at 3.13 Å. Te2 has 3 Sb at 2.99 Å and 3 Te at 3.51 Å.", "The strongest bonds, judged by their lengths, form layers, and the shortest contact between those is Te–Te at 3.51 Å.", "DFT ends in this structure both from the starting structure and from a learned potential's guess.", "Formation energy: −0.122 eV per atom, from rhombohedral Sb (space group R-3m) and trigonal Te (space group P3_121).", "Magnetism: no moments survive from a start with parallel spins.", "Band gap (revPBE+D3): none, or under 0.05 eV, as the valence and conduction bands touch or nearly do. They are at most 0.01 eV apart, and the search goes no further. The density of states at the Fermi level, averaged over about 0.1 eV, is under 0.02 per eV per atom."]}, "run_times": {"this_calculation": ["revPBE+D3 single point, 4 runs (5 atoms): from 8 s (64 k-points, spin-polarised) to 20 s (338 k-points, spin-polarised, light settings) on 4 vCPUs (Intel Xeon), summing to 49 s.", "revPBE+D3 relaxation, 5 runs (5 atoms): from 6 s (100 k-points, 4 steps) to 2.7 min (722 k-points, 5 steps) on 4 vCPUs (Intel Xeon), summing to 5.3 min.", "revPBE+D3 single point with band energies, 3 runs (5 atoms, 392 k-points): from 9 s (bands at 22 k-points) to 34 s (bands at 180 k-points) on 4 vCPUs (Intel Xeon), summing to 53 s.", "revPBE+D3 single point with band energies (5 atoms, 392 k-points, bands at 540 k-points): 9 s on 16 vCPUs (Intel Xeon).", "s-dftd3, D3 dispersion energies at several volumes (5 atoms): 1 s on 4 vCPUs (AMD EPYC).", "Together these used 30 vCPU-minutes."]}}